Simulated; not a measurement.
{"material": "amorphous Si₇₄Ta₂₆ oxynitride with 14% N", "family": "silicate, aluminate and oxynitride glasses", "design": {"Al": 0, "Mg": 0, "Sr": 0, "La": 0, "Y": 0, "Sc": 0, "Ta": 26, "Ti": 0, "nitrogen": 14}, "nominal_atomic_percent": {"Si": 24.74, "Ta": 8.69, "O": 57.24, "N": 9.32}, "method": "A learned potential (a NEP fitted to r²SCAN) cooled 16 melts of about 400 atoms from 3956 K at 7 K/ps in LAMMPS. Anions were kept from pairing in the melts, and any percentage of N in the name is of the anions. The densities and neighbours are the potential's, at 300 K, over the 16 that stayed amorphous. The mean coordination counts the anions around a cation, which lie within 2.1 Å of Si and 2.6 Å of Ta, or 0.1 Å more for nitrogen. The neighbours are counted in the same way. The rest are means over small cells, which the potential quenched faster. r²SCAN in the DFT code relaxed the atoms without spin, in a cell whose volume the potential had set, and HSE06 was run on the result. A gap lies between a cell's highest filled and lowest empty levels at Γ, so tail and defect states count. The formation energy is from the elements' crystals and O₂ and N₂ molecules, with no correction. The quench is many orders of magnitude faster than any real melt's, and the glass has no hydrogen or pores, so a deposited film may be denser or lighter. This composition may crystallise, unmix or lose nitrogen when it is really melted.", "check_against_measurements": {"summary": "This method's density was compared with 56 measurements on bulk silicate, aluminate and oxynitride glasses, of which 23 were new after the potential's last refit. It was 4% low on average and 11% low at worst, in the only glass with Ta, and a change between two glasses was off by 3.7% (root mean square). Only one glass had Ti, and every one with nitrogen also had Mg, Sr, Sc, Y or La. The number density is the same quantity over the known mean mass, so it has the same errors. No deposited film was compared, and nor was any gap, formation energy or coordination number.", "properties": {"density": {"bar": "met", "least_change_taken_as_resolved": "8%"}, "number density": {"bar": "met", "least_change_taken_as_resolved": "8%"}}}, "density_g_per_cm3": {"mean": 3.65, "standard_error": 0.025}, "atoms_per_nm3": {"mean": 66.323, "standard_error": 0.49}, "mean_coordination": {"mean": 4.252, "standard_error": 0.006}, "formation_energy_ev_per_atom": {"mean": -2.594, "standard_error": 0.012}, "r2scan_gap_ev": {"mean": 2.795, "standard_error": 0.236}, "hse06_gap_ev": {"mean": 3.767, "standard_error": 0.214}, "each_glass_density_g_per_cm3": [3.57, 3.636, 3.644, 3.758, 3.612, 3.566, 3.669, 3.434, 3.762, 3.558, 3.655, 3.812, 3.581, 3.667, 3.8, 3.67], "neighbours": {"Si": {"O": {"number": 3.377, "distance_angstrom": 1.629}, "N": {"number": 0.625, "distance_angstrom": 1.726}}, "Ta": {"O": {"number": 3.786, "distance_angstrom": 1.96}, "N": {"number": 1.178, "distance_angstrom": 2.004}}}, "small_cells": {"asked": 6, "relaxed": 6, "with_hse06": 6, "whose_relaxation_ended_early": 0, "with_crystalline_order": 0}, "run_times": ["a learned potential's quench at 7 K/ps in LAMMPS, 4 melts to a run, 4 runs (398 to 401 atoms): 3,220 to 4,746 s each on 4 vCPUs (AMD EPYC, Intel Xeon).", "a learned potential's quench of 6 small cells in LAMMPS (78 atoms): 164 s on 4 vCPUs (AMD EPYC).", "r²SCAN relaxation, 6 runs (78 to 80 atoms): 41 to 112 s each on 16 vCPUs (AMD EPYC).", "r²SCAN single point, 6 runs (78 to 80 atoms): 7 to 12 s each on 16 vCPUs (AMD EPYC, Intel Xeon).", "HSE06 single point, 6 runs (78 to 80 atoms): 13 to 27 s each on 16 vCPUs (AMD EPYC, Intel Xeon)."]}